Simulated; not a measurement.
{"formula": "La3Ni6Zn2", "space_group": "Im-3m", "property": "relaxed structure and formation energy", "method": {"name": "r²SCAN", "program": "dft", "known_error": "On alloys and other crystals with few anions or none in our tests, it missed measured formation enthalpies by 0.05 eV per atom and volumes by 1.5% on average. Its competing phases and elements may have used any of our builds. Put on one zero, their energies agreed within 0.13 meV per atom in nine of ten, but about one magnetic run in fifty ended in another state."}, "notes": ["A learned potential took the relaxation's first steps, and DFT finished it. No distortion of lower symmetry was looked for, except any that an order of spins or orbitals brings, so the crystal may be unstable against one.", "The hull is built from a list of measured and predicted phases of these elements, in the same method. Most of those were relaxed by a learned potential and then loosely by DFT, which in a few left the potential's cell as it was.", "In our tests the cohesive energies of 22 transition metals missed by 0.4 eV per atom on average, and a compound carries its elements' errors in proportion.", "The states at the Fermi level are averaged over about 0.1 eV.", "The formation energy is relative to double hcp La, ferromagnetic fcc Ni and hcp Zn.", "Our list of phases has no other structure of this formula, so none was compared."], "values": {"formation_energy_eV_per_atom": -0.31, "energy_above_hull_meV_per_atom": 26, "cohesive_energy_eV_per_atom": 4.19, "band_gap_eV": 0.0, "states_at_fermi_level_per_eV_per_atom": 0.57, "unenhanced_sommerfeld_coefficient_mJ_per_K2_per_mol_of_atoms": 1.35, "density_g_per_cm3": 7.97, "volume_Å3_per_atom": 17.04, "magnetic_order": "none", "dimensions_of_bonding": 3, "is_polar": false, "nearest_neighbours_Å": {"Ni–Zn": 2.53, "La–Ni": 2.79}, "neighbours": {"La": "8 Ni (4 at 2.79 and 4 at 3.08 Å), 4 Zn at 3.24 Å and 5 La (1 at 3.67 and 4 at 3.83 Å)", "Ni": "2 Zn at 2.53 Å, 6 Ni (4 at 2.62 and 2 at 2.97 Å) and 4 La (2 at 2.79 and 2 at 3.08 Å)", "Zn": "6 Ni at 2.53 Å and 6 La at 3.24 Å [icosahedron]"}, "lowest_mixture_of_other_formulas": [{"formula": "LaNi2Zn", "space_group": "R-3m", "share_of_atoms": 0.727, "formation_energy_eV_per_atom": -0.358, "structure_is_from": "OQMD"}, {"formula": "La7Ni16", "space_group": "I-42m", "share_of_atoms": 0.232, "formation_energy_eV_per_atom": -0.278, "structure_is_from": "the Materials Project"}, {"formula": "LaNi", "space_group": "Cmcm", "share_of_atoms": 0.04, "formation_energy_eV_per_atom": -0.264, "structure_is_from": "the Materials Project"}], "energy_above_that_mixture_meV_per_atom": 26}, "structure": {"cell": {"a": 9.085}, "sites": [["La", "12e", 0.298, 0, 0], ["Ni", "24h", 0, 0.3365, 0.3365], ["Zn", "8c", 0.25, 0.25, 0.25]], "relaxed_in": "r²SCAN", "before_relaxation": {"source": "a calculated one from the Alexandria database", "space_group": "Im-3m", "cell": {"a": 9.163}, "sites": [["La", "12e", 0.2974, 0, 0], ["Ni", "24h", 0, 0.3378, 0.3378], ["Zn", "8c", 0.25, 0.25, 0.25]]}}, "notes_on_the_results": {"notes": ["The relaxed crystal is itself among the listed phases, one from Alexandria.", "No lower state came from starting with parallel or opposed spins."]}, "run_times": {"relaxation_and_ground_state": ["The learned potential PET-OMat, first guess at the structure, which DFT may not use (22 atoms): 11 s on 4 vCPUs (AMD EPYC).", "r²SCAN single point, 6 runs (22 atoms): from 18 s (108 k-points, light settings) to 59 s (5×5×5 k-mesh, spin-polarised, light settings) on 4 vCPUs (Intel Xeon), summing to 3.3 min.", "r²SCAN single point, 6 runs: from 7 s (22 atoms, 7×7×7 k-mesh) to 87 s (44 atoms, 54 k-points, spin-polarised, light settings) on 16 vCPUs, summing to 3.1 min.", "r²SCAN relaxation (22 atoms, 5×5×5 k-mesh, 5 steps): 17 s on 16 vCPUs (Intel Xeon).", "r²SCAN single point with band energies (22 atoms, 5×5×5 k-mesh, bands at 39 k-points): 15 s on 16 vCPUs (AMD EPYC).", "Together these used 72 vCPU-minutes."]}}